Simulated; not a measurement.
{"formula": "AgSbS2", "space_group": "C2/c", "property": "point defect", "of": {"defect": "interstitial H"}, "method": {"name": "DD-RSH-CAM supercell at one k-point, with the atoms held where r²SCAN left them after a search in PBEsol, and corrected for its size", "program": "VASP 6.6.1, with our DFT code for the band gap and the permittivities, and pydefect 0.10.1 for the correction", "known_error": "Hydrogen's levels were 0.13 eV from measured ones on average in eight semiconductors."}, "notes": ["Charges from +1 to −1 were calculated, in a supercell of 80 atoms whose images lie 12.8 Å apart. There, at one mean-value k-point, away from Γ, VASP relaxed 13 defect structures with PBEsol, and then, with r²SCAN, the best at each charge that the defect held. A relaxation stops, often at its first step in the second functional, once it is predicted to gain under 4 meV more in the first or 8 meV in the second, and that gain is counted. One that runs out of steps may have up to 50 meV left. The size correction (after Kumagai and Oba) uses a static permittivity of 11 to 21 by axis.", "VASP then ran DD-RSH-CAM on four of the defect's structures and on the perfect cell, with the atoms held. Those are the states that were stable in r²SCAN or might become so, and the hybrid hasn't tested any other charge. The valence-band top is the perfect cell's highest level, moved by r²SCAN's step from its k-point to the true top, and the gap of 2.3 eV is DD-RSH-CAM's by our DFT code. These values leave out spin–orbit coupling, which narrows the ground state's gap by 0.03 eV. DD-RSH-CAM's share of exact exchange falls from 100% at short range to 12% at long range, which is the inverse of the crystal's electronic permittivity, and is half way between at 0.4 Å.", "Only its likeliest places were calculated, so a lower one may have been missed. Only the nearest neighbours are listed, so longer bonds may be left out.", "The remaining notes are on the crystal's structure and ground state.", "r²SCAN puts Cu's and Ag's filled d levels too high, so such a compound's gap is typically 0.6 to 1.1 eV too narrow, and can close."], "caution": "The crystal's structure or ground state is in some doubt; see the notes after the results.", "structure": {"cell": {"a": 12.796, "b": 4.627, "c": 13.274, "beta": 98.65}, "sites": [["Ag", "4a", 0, 0, 0], ["Ag", "4e", 0, 0.4918, 0.25], ["Sb", "8f", 0.2451, 0.0244, 0.8722], ["S", "8f", 0.1087, 0.3075, 0.4142], ["S", "8f", 0.1439, 0.1522, 0.699]], "relaxed_in": "r²SCAN", "starting_structure": "a measured one from the Crystallography Open Database"}, "values": {"host_band_gap_eV": 2.32, "stable_charges": [1, -1], "transition_levels": [{"charges": "+1/-1", "above_valence_band_eV": 1.58, "below_conduction_band_eV": 0.73}]}, "ground_state": {"method": "r²SCAN", "program": "our DFT code", "energy_above_hull_meV_per_atom": 0, "magnetic_order": "none"}, "notes_on_the_results": {"notes": ["As the Fermi level rises through the gap, the defect's charge goes from +1 to −1. (+1/−1) lies 1.58 eV above the valence-band top and 0.73 eV below the conduction-band bottom. It takes more than one electron at once (negative U), and there the charge 0 lies 0.41 eV higher.", "Counting from the valence-band top, the study from r²SCAN's energies, in HSE06's gap of 2.1 eV, has (+1/−1) at 1.40 eV. That puts (+1/−1) 0.72 eV below HSE06's conduction-band bottom.", "At a charge of +1, it has 1 S at 1.37 Å. At a charge of −1, it has 1 Sb at 1.72 Å, and one S atom has moved 1.0 Å away from it.", "The remaining notes are on the crystal's structure and ground state.", "Learned potentials relaxed some other structures of this formula and put them higher, and DFT didn't calculate them, so one may still be lower."]}, "run_times": {"this_property": ["Our DFT code, r²SCAN DFPT permittivity and Born charges with their ground state (16 atoms, 40 k-points, further k-points of its own for the field's response): 42 s on 16 vCPUs (AMD EPYC).", "Our DFT code, RPA@r²SCAN dielectric matrix at one q-point with its ground state (16 atoms, 3 k-points, 1,621 empty bands, 150 eV screening cutoff): 61 s on 16 vCPUs (AMD EPYC).", "Our DFT code, DD-RSH-CAM single point (16 atoms, 30 k-points): 2.2 min on 16 vCPUs (AMD EPYC).", "Our DFT code, DD-RSH-CAM's screened stand-in single point with band energies (16 atoms, 30 k-points, bands at 4 k-points): 3.2 min on 16 vCPUs (AMD EPYC).", "Our DFT code, r²SCAN single point (16 atoms, 30 k-points): 12 s on 4 vCPUs (AMD EPYC).", "Our DFT code, HSE06 single point with band energies (16 atoms, 30 k-points, bands at 4 k-points): 2.3 min on 16 vCPUs (AMD EPYC).", "Our DFT code, r²SCAN single point with band energies (16 atoms, 60 k-points, bands at 4 k-points): 20 s on 4 vCPUs (AMD EPYC).", "Our DFT code, r²SCAN DFPT Γ-point phonons, permittivity and Born charges with their ground state (16 atoms, 40 k-points, further k-points of its own for the field's response): 3.3 min on 16 vCPUs (AMD EPYC).", "pydefect, finite-size charge corrections, 23 runs: 2 to 4 s each on 4 vCPUs, summing to 52 s.", "Its runs, timed or not, include those on the perfect crystal, and the semilocal search for the defect's structures."]}}